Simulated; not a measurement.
{"material": "amorphous Ta₅₅Al₃₀Hf₁₅ oxide", "family": "amorphous high-κ oxides", "design": {"base": "Ta", "second": "Hf", "second_percent": 15, "third": "Al", "third_percent": 30, "fourth": null, "fourth_percent": 0, "nitrogen": 0}, "nominal_atomic_percent": {"Al": 9.6, "Hf": 4.8, "O": 68.0, "Ta": 17.6}, "method": "One cell of this glass, which learned potentials quenched from the melt and DFT then relaxed. One cell's values scatter about the glass's. Springs kept the hot anions from pairing. So fast a quench leaves more disorder than a real glass has, and the composition may really crystallise or unmix. VASP then calculated the cells in r²SCAN+rVV10 at one k-point, without spin. A cell counts as relaxed if no force is over 0.15 eV/Å. A learned potential proposes how the ions follow a strain or a field, and directions in which it slides are pinned. That can leave one cell's modulus a fifth too high. The moduli are Voigt's averages, an upper bound. Neighbours are counted within 1.32 times the cation's usual distance to its three nearest anions, and their means are over the cations. The mean bond length averages each kind of bond's median. The formation energy is from the elements' crystals and molecules, whose runs had their own cutoff and k-meshes, with no correction. The electrons' responses are plain r²SCAN's. The spectrum is of independent electrons on a finer mesh, with the empty bands raised by HSE06's shift. Tauc's line is fitted where α is 30,000 to 200,000 per cm, and no gap is given where it ends well below the cells' lowest transitions. The index is at 633 nm, from ε∞ in a finite field, with that spectrum's dispersion.", "check_against_measurements": {"summary": "Against measurements on dense films and bulk glasses of oxides and oxynitrides, this method's mean error, and its root-mean-square error in a change, were: density 1% low and 5% (45 cases); Young's modulus 18% low and 21% (29 cases); index 1% high and 3% (34 cases); dielectric constant κ 3% low and 37% (76 cases); Tauc gap 13% low and 23% (31 cases, and 1 with no value). Over amorphous materials of all sorts, they were 1% high and 2% for 50 bond lengths, and 1% high and 13% for 53 coordination numbers. No formation energy or thermal conductivity was compared.", "properties": {"density": {"bar": "met", "least_change_taken_as_resolved": "12%"}, "Young's modulus": {"bar": "missed, with an error in a change of 21% (23% among films), against a bar of 11% and 64% for predicting no change", "least_change_taken_as_resolved": "26%"}, "refractive index": {"bar": "missed, with an error in a change of 4.1% among films, against a bar of 3.5% and 19% for predicting no change", "least_change_taken_as_resolved": "7%"}, "dielectric constant κ": {"bar": "missed, with an error in a change of 37% (45% among films), against a bar of 15% and 90% for predicting no change", "least_change_taken_as_resolved": "57%"}, "Tauc gap": {"bar": "missed, with an error in a change of 23%, against a bar of 9% and 39% for predicting no change", "least_change_taken_as_resolved": "26%"}, "mean bond length": {"bar": "missed, with an error in a change of 2.7% among films, against a bar of 2% and 22% for predicting no change", "least_change_taken_as_resolved": "4%"}, "mean coordination number": {"bar": "missed, with an error in a change of 13% (15% among films), against a bar of 10% and 69% for predicting no change", "least_change_taken_as_resolved": "17%"}}}, "atoms_in_the_cell": {"Al": 10, "Hf": 5, "O": 70, "Ta": 18}, "density_g_per_cm3": 7.361, "youngs_modulus_gpa": 142.708, "mean_coordination": 5.636, "mean_bond_length_angstrom": 1.955, "formation_energy_ev_per_atom": -3.206, "static_dielectric_constant": 15.854, "refractive_index": 2.039, "tauc_gap_ev": 4.81, "bulk_modulus_gpa": 117.489, "shear_modulus_gpa": 54.991, "electronic_dielectric_constant": 4.017, "hse06_gap_between_levels_at_gamma_ev": 4.939, "failures": [], "structure_from_the_learned_potential": {"cubic_cell_side_angstrom": 10.816, "positions_angstrom": {"Al": [[8.137, 0.496, 4.651], [6.224, 1.844, 9.007], [9.997, 8.605, 4.162], [2.567, 1.238, 3.659], [6.811, 8.798, 4.218], [7.272, 2.735, 1.144], [0.925, 0.427, 0.069], [6.934, 4.781, 10.258], [10.773, 0.536, 5.14], [2.447, 10.759, 6.781]], "Hf": [[3.152, 2.088, 8.842], [10.103, 1.339, 7.792], [10.17, 5.125, 1.165], [10.377, 7.89, 7.481], [1.299, 7.942, 1.367]], "O": [[6.644, 4.722, 3.721], [5.013, 9.313, 4.344], [4.326, 3.657, 5.582], [6.001, 0.625, 7.535], [10.442, 5.83, 7.626], [0.046, 8.409, 2.702], [4.138, 7.165, 8.639], [10.465, 0.759, 9.723], [7.988, 1.022, 0.867], [5.037, 7.127, 1.183], [2.633, 10.713, 8.713], [1.149, 8.315, 8.528], [8.388, 7.894, 4.359], [0.717, 0.293, 6.713], [4.179, 1.308, 4.491], [2.49, 7.186, 10.452], [7.422, 5.153, 8.514], [2.267, 10.431, 4.815], [8.747, 1.814, 3.558], [1.308, 5.926, 1.835], [6.435, 4.563, 1.215], [3.733, 4.94, 1.209], [9.251, 9.917, 7.777], [5.418, 10.219, 1.341], [7.098, 9.847, 9.75], [7.127, 10.326, 3.31], [5.997, 2.036, 2.2], [4.952, 2.804, 8.126], [2.142, 5.04, 7.227], [9.693, 10.306, 4.296], [0.779, 1.571, 3.97], [3.393, 1.422, 6.857], [3.234, 9.147, 6.87], [9.008, 3.316, 1.37], [2.936, 7.117, 5.316], [3.962, 5.372, 3.618], [7.591, 8.292, 1.191], [4.896, 5.864, 6.679], [9.715, 3.408, 7.831], [6.294, 7.124, 3.516], [6.617, 7.322, 9.85], [3.496, 0.335, 2.347], [7.414, 9.875, 5.719], [8.074, 1.13, 8.709], [2.367, 1.468, 10.771], [10.805, 8.119, 5.626], [2.785, 2.758, 2.719], [2.793, 8.316, 2.795], [10.477, 7.036, 0.316], [9.294, 1.282, 5.965], [1.816, 4.639, 4.583], [9.122, 5.85, 2.77], [0.42, 3.77, 2.392], [9.63, 9.344, 10.804], [1.153, 2.488, 8.187], [4.775, 1.203, 10.078], [8.439, 5.649, 0.032], [6.465, 1.318, 4.863], [6.302, 8.404, 7.508], [10.771, 0.783, 1.462], [6.926, 2.988, 10.197], [0.181, 4.512, 10.159], [1.924, 9.802, 0.41], [7.439, 6.154, 6.327], [4.279, 9.275, 10.176], [6.975, 3.167, 6.585], [5.309, 5.261, 9.594], [2.692, 4.183, 9.486], [9.077, 4.655, 5.203], [8.794, 7.613, 8.699]], "Ta": [[8.666, 0.06, 10.328], [8.739, 7.565, 10.54], [10.171, 2.166, 2.512], [6.07, 6.551, 7.932], [3.252, 5.278, 5.763], [8.271, 4.395, 6.904], [5.954, 8.548, 0.345], [2.301, 4.51, 2.782], [2.964, 8.683, 8.742], [3.722, 0.042, 0.412], [3.586, 5.639, 10.272], [5.503, 0.587, 3.167], [0.642, 4.393, 8.399], [5.465, 5.651, 2.483], [5.171, 2.115, 6.145], [7.314, 10.008, 7.595], [3.227, 8.77, 4.51], [8.004, 5.94, 4.23]]}}, "structure_relaxed_by_dft": {"cubic_cell_side_angstrom": 10.771, "positions_angstrom": {"Al": [[8.115, 0.497, 4.633], [6.22, 1.837, 8.972], [9.94, 8.576, 4.104], [2.548, 1.24, 3.645], [6.772, 8.764, 4.207], [7.234, 2.742, 1.155], [0.925, 0.447, 0.082], [6.919, 4.764, 10.198], [10.759, 0.505, 5.124], [2.455, 10.701, 6.771]], "Hf": [[3.154, 2.104, 8.822], [10.083, 1.31, 7.76], [10.137, 5.104, 1.146], [10.305, 7.851, 7.406], [1.279, 7.914, 1.332]], "O": [[6.586, 4.687, 3.716], [4.988, 9.286, 4.337], [4.302, 3.649, 5.582], [5.999, 0.622, 7.504], [10.328, 5.783, 7.577], [10.76, 8.368, 2.631], [4.127, 7.117, 8.631], [10.432, 0.766, 9.693], [7.955, 1.026, 0.928], [4.965, 7.069, 1.129], [2.635, 10.648, 8.7], [1.109, 8.283, 8.451], [8.342, 7.864, 4.332], [0.733, 0.274, 6.703], [4.153, 1.318, 4.485], [2.443, 7.178, 10.364], [7.41, 5.138, 8.469], [2.232, 10.414, 4.797], [8.667, 1.866, 3.574], [1.314, 5.909, 1.807], [6.426, 4.549, 1.2], [3.734, 4.899, 1.227], [9.262, 9.894, 7.735], [5.408, 10.169, 1.351], [7.099, 9.775, 9.762], [7.109, 10.284, 3.295], [5.932, 2.049, 2.178], [4.952, 2.806, 8.112], [2.124, 5.053, 7.223], [9.664, 10.282, 4.234], [0.767, 1.582, 3.961], [3.394, 1.406, 6.858], [3.222, 9.088, 6.834], [8.973, 3.308, 1.353], [2.871, 7.09, 5.286], [3.922, 5.355, 3.637], [7.579, 8.226, 1.222], [4.879, 5.882, 6.613], [9.678, 3.368, 7.818], [6.237, 7.102, 3.478], [6.591, 7.268, 9.829], [3.486, 0.32, 2.349], [7.4, 9.819, 5.703], [8.045, 1.084, 8.702], [2.365, 1.478, 10.727], [0.008, 8.121, 5.561], [2.765, 2.732, 2.686], [2.76, 8.296, 2.779], [10.449, 6.988, 0.262], [9.264, 1.252, 5.944], [1.772, 4.592, 4.586], [9.064, 5.843, 2.722], [0.398, 3.759, 2.392], [9.623, 9.291, 10.764], [1.164, 2.471, 8.139], [4.785, 1.184, 10.033], [8.421, 5.62, 0.004], [6.442, 1.293, 4.849], [6.255, 8.388, 7.501], [10.71, 0.762, 1.464], [6.931, 2.972, 10.151], [0.206, 4.471, 10.129], [1.919, 9.773, 0.402], [7.433, 6.152, 6.294], [4.272, 9.222, 10.154], [6.963, 3.15, 6.568], [5.293, 5.219, 9.531], [2.708, 4.167, 9.461], [9.057, 4.642, 5.154], [8.707, 7.627, 8.621]], "Ta": [[8.653, 0.069, 10.342], [8.697, 7.536, 10.477], [10.107, 2.154, 2.523], [6.052, 6.527, 7.894], [3.226, 5.261, 5.732], [8.277, 4.387, 6.87], [5.948, 8.509, 0.372], [2.274, 4.484, 2.778], [2.929, 8.633, 8.73], [3.719, 0.044, 0.409], [3.591, 5.642, 10.236], [5.476, 0.589, 3.163], [0.636, 4.363, 8.359], [5.41, 5.61, 2.464], [5.162, 2.108, 6.131], [7.315, 9.962, 7.581], [3.195, 8.746, 4.506], [7.959, 5.912, 4.195]]}}, "run_times": ["melt and quench on the learned potential PET-MAD-S 1.6 (with VASP's single points, to correct its pressure), 6 runs (97 to 103 atoms): 3,412 to 7,111 s each on 4 vCPUs (AMD EPYC, Intel Xeon).", "r²SCAN+rVV10 relaxation in VASP, 6 runs (97 to 103 atoms): 498 to 3,508 s each on 16 vCPUs (AMD EPYC).", "r²SCAN response to a field in VASP, 4 runs (103 atoms): 1,654 to 2,386 s each on 16 vCPUs (AMD EPYC).", "r²SCAN+rVV10 force constants in VASP, 4 runs (103 atoms): 452 to 761 s each on 16 vCPUs (AMD EPYC, Intel Xeon).", "r²SCAN+rVV10 elastic constants in VASP, 6 runs (97 to 103 atoms): 921 to 2,188 s each on 16 vCPUs (AMD EPYC, Intel Xeon).", "HSE06 levels in VASP, 4 runs (103 atoms): 149 to 255 s each on 16 vCPUs (AMD EPYC, Intel Xeon).", "r²SCAN optical spectrum in VASP, 4 runs (103 atoms): 643 to 1,069 s each on 16 vCPUs (AMD EPYC)."]}